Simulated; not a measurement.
{"formula": "Cs2InBr5", "space_group": "I4mm", "property": "band gap", "method": {"name": "HSE06, without phonons or spin–orbit coupling, but for the values that name the coupling", "program": "dft", "known_error": "In our tests on 31 oxides and halides of Zn, Cd, Ga, In, Ge, Sn or Sb, HSE06's gap was nearly always narrower than the measured one, by 0.55 eV on average."}, "notes": ["HSE06's band edges were sought on its k-mesh, at points where the ground state's bands lie at or near their edges, and where its own levels pointed to a narrower gap. So a place that symmetry doesn't fix is usually taken from those bands, and is only rough.", "Coordinates of k are in the reciprocal axes of the conventional cell."], "values": {"band_gap_eV": 3.64, "gap_type": "indirect", "valence_top_at": "near k = (0.35, 0, 0.06)", "conduction_bottom_at": "Γ", "least_direct_gap_eV": 3.7, "least_direct_gap_at": "Γ", "band_gap_with_spin_orbit_eV": 3.56}, "structure": {"cell": {"a": 7.921, "c": 10.197}, "sites": [["Cs", "4b", 0, 0.5, 0], ["In", "2a", 0, 0, 0.2049], ["Br", "2a", 0, 0, 0.9565], ["Br", "8c", 0.2312, 0.2312, 0.2553]], "relaxed_in": "r²SCAN+rVV10", "starting_structure": "a calculated one from the Open Quantum Materials Database"}, "ground_state": {"method": "r²SCAN+rVV10", "program": "dft", "energy_above_hull_meV_per_atom": 42, "band_gap_eV": 2.98, "magnetic_order": "none"}, "notes_on_the_results": {"notes": ["At their nearest, the two edges' k-points lie 0.28 Å⁻¹ apart.", "The gap with spin–orbit coupling is HSE06's, less the 0.08 eV that the coupling takes from the gap in r²SCAN on this structure."]}, "run_times": {"this_property": ["HSE06 single point with band energies (8 atoms, 3×3×3 k-mesh, bands at 5 k-points): 24 s on 16 vCPUs (Intel Xeon).", "r²SCAN single point, 2 runs (8 atoms): 8 s (3×3×3 k-mesh) and 13 s (5×5×5 k-mesh) on 4 vCPUs (Intel Xeon).", "r²SCAN single point with band energies, 2 runs (8 atoms, 3×3×3 k-mesh): 12 s (bands at 13 k-points) and 19 s (bands at 37 k-points) on 4 vCPUs (Intel Xeon).", "r²SCAN+SOC single point with band energies (8 atoms, 3×3×3 k-mesh, with a search for the band edges over many further k-points): 20 s on 16 vCPUs (Intel Xeon).", "Together these used 15 vCPU-minutes.", "Of these, the runs added for a study of the band edges with spin–orbit coupling (methods run: r²SCAN, r²SCAN+SOC) used 8.8 vCPU-minutes.", "A calculation may also rest on runs that weren't added for it."]}}